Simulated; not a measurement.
{"formula": "TlCeCu2F8", "space_group": "I422", "property": "orbital make-up of the electronic states", "method": {"name": "r²SCAN+U (U = 1 eV on Ce), with Löwdin's projections of the states", "program": "dft", "known_error": "We haven't tested it with a U on an f shell, and without a U another choice of orbitals often changes a share by 10 to 60% of itself, and typically moves a centre by 0.1 eV, or by 0.3 for an early metal's d and 0.7 for a metal's p."}, "notes": ["The DFT code projects the states on free atoms' orbitals, made orthogonal by Löwdin's method, and our own script averages over energy, so counts and shares are approximate.", "A shell's centre is the mean energy of the middle 80% of its filled states, over all its element's atoms, and its marks are the means around their 10% and 90% points. Its count includes its share of the bonds, so a formally empty shell has one too.", "What a shell has below the lowest energy that is counted, as in the 2s bands of N, O and F, is left out, so its count can be short.", "Energies are from the valence-band top, and states are counted down to −12 eV, or −17 for Tl 6s. A shell may have gaps between its marks, so its centre is a mean and needn't be a level. Weight in a distant band can pull a mark far out, and the centre too.", "The U lowers the filled states of the shell that it acts on and raises the empty ones, so these figures depend on its size.", "The shares of the highest filled and the lowest empty state are means over any states that are degenerate with them. Those within 0.3 eV can differ, since a flatter band nearby can outweigh that state.", "The rest of the states lies in shells that aren't named, such as most elements' outer s, or in no orbital, as between the atoms. Most metals' empty p shells aren't projected on, so their neighbours' counts and shares take in part of that weight.", "The d shell of Ce is wide enough to take in part of the neighbours' states, so its weight in the filled states can be too high.", "These states are calculated without spin–orbit coupling, which would split Ce 4f and Tl 6p.", "The remaining notes are on the crystal's structure and ground state.", "r²SCAN+U can choose the wrong magnetic order, or give one to a crystal that really has none."], "caution": "The crystal's structure or ground state is in some doubt; see the notes after the results.", "values": {"filled_shells": {"Tl 6s": {"electrons_per_atom": 1.9, "centre_eV": -3.43, "lower_mark_eV": -6.7, "upper_mark_eV": -1.9}, "Tl 6p": {"electrons_per_atom": 0.4, "centre_eV": -5.42, "lower_mark_eV": -6.5, "upper_mark_eV": -3.4}, "Ce 5d": {"electrons_per_atom": 1.0, "centre_eV": -6.02, "lower_mark_eV": -7.2, "upper_mark_eV": -3.8}, "Ce 4f": {"electrons_per_atom": 1.1, "centre_eV": -0.59, "lower_mark_eV": -5.2, "upper_mark_eV": 0.0}, "Cu 3d": {"electrons_per_atom": 9.2, "centre_eV": -3.19, "lower_mark_eV": -6.2, "upper_mark_eV": -2.2}, "F 2p": {"electrons_per_atom": 5.6, "centre_eV": -5.26, "lower_mark_eV": -6.7, "upper_mark_eV": -3.4}}, "shares_within_0.3_eV_of_the_valence_band_top_percent": {"Ce 4f": 83, "Cu 3d": 12, "F 2p": 3, "the rest": 1}, "shares_within_0.3_eV_of_the_conduction_band_bottom_percent": {"Cu 3d": 67, "F 2p": 20, "Ce 4f": 9, "Ce 5d": 1, "the rest": 3}, "shares_of_the_highest_filled_state_percent": {"Ce 4f": 97, "F 2p": 2}, "shares_of_the_lowest_empty_state_percent": {"Cu 3d": 74, "F 2p": 18, "Ce 5d": 3, "Tl 6s": 1, "the rest": 4}, "other_spins_edge_below_the_valence_band_top_eV": 1.86, "other_spins_edge_above_the_conduction_band_bottom_eV": 2.39, "top_and_bottom_have_opposite_spins": false}, "structure": {"cell": {"a": 5.909, "c": 10.501}, "sites": [["Tl", "2a", 0, 0, 0], ["Ce", "2b", 0, 0, 0.5], ["Cu", "4d", 0, 0.5, 0.25], ["F", "16k", 0.1325, 0.3081, 0.6257]], "relaxed_in": "r²SCAN+U (U = 1 eV on Ce)", "starting_structure": "a calculated one, made by putting other elements into a structure from the Materials Project or the Crystallography Open Database and relaxing it with the learned potential PET-OMat"}, "ground_state": {"method": "r²SCAN+U", "program": "dft", "energy_above_hull_meV_per_atom": 39, "magnetic_order": "ferrimagnetic", "kind_of_order_is_decided_in_this_method": false}, "notes_on_the_results": {"notes": ["The remaining notes are on the crystal's structure and ground state.", "The magnetic order is undecided, since the lowest states are too close to rank with confidence.", "The gap depends on the order: in r²SCAN+U and on the same k-points, another state, with opposed spins and no net moment, has a gap that is 0.08 eV wider.", "An order of the f orbitals shifts atoms by up to 0.03 Å, which is averaged out in the structure that is given.", "The electrons with a U may settle in several states, and this is the lowest that a search found in this cell.", "The crystal has moments on Cu, which has no U, and in our tests on such compounds so narrow a gap in r²SCAN+U was typically a seventh of HSE06's."]}, "run_times": {"this_property": ["r²SCAN+U single point with density of states (12 atoms, 6×6×6 k-mesh, 11×11×11 k-mesh for the density of states, spin-polarised): 88 s on 16 vCPUs (AMD EPYC)."]}}